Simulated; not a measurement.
{"film": "amorphous In–Ga–Zn oxide (In:Ga:Zn = 2:1:1)", "defect": "one added H", "method": "Plane-wave PAW DFT in VASP 6.6.1, with the potentials In_d, Ga_d_GW, Zn, O and H, at 450 eV, in a periodic amorphous cell of about 72 metal atoms, made self-consistent at the one k-point (¼, ¼, ¼). Each run begins with a rough one in PBEsol, which in a charged cell gives a BRMIX warning, as it starts from neutral atoms. Every run is a single point at a structure that r²SCAN relaxed in our DFT code, in a cell that a learned potential had quenched. A defect's structure is a minimum from a search about one site. It needn't be the lowest there, nor its charge the stable one. The cell has one defect for about 100 O, and a uniform background cancels any charge. Its O are matched to the perfect film's by the least movement, which also names any vacant site, and a distance from the defect is from the nearest of that site and its H. r²SCAN and LAK are meta-GGAs, and HSE06 is a screened hybrid. A quadrupole coupling, as NMR sees it, is C_Q = eQV_zz/h, where V_zz is the largest principal value in size of the electric field gradient at the nucleus, with the atoms at rest and no spin. η is that tensor's asymmetry, from 0 to 1, and near 1 the sign of C_Q means little. Q is 2.85783 for ²H, −25.58 for ¹⁷O, 772 for ¹¹⁵In, 107 for ⁷¹Ga and 122 for ⁶⁷Zn, in mb (Pyykkö, Mol. Phys. 116, 1328, 2018), the last good to 8%. The cores are frozen, so their polarisation is left out. The atoms described are any H, any hydroxyl's O, the nearest metal to any H on metal and, where electrons are trapped, the nearby metal or pair of metals whose spheres gain most s electrons in r²SCAN. Beside an H, those must also match the metals that hold the electrons in our DFT code. If that leaves no O or no metal, the most changed one is added, which is that within 4 Å whose 1s level the defect moves most, up or down. In, Ga and Zn count as bonded to O within 2.65, 2.35 and 2.5 Å, and to H within 2.45, 2.2 and 2.25, and H to O within 1.3.", "film's_making": "The film is modelled by 8 cubic, periodic and stoichiometric cells of 171 atoms, with no surface and no hydrogen of their own. A learned potential cooled each from a melt, at 10 K/ps from 1,900 to 700 K, at no pressure. r²SCAN relaxed the cells to zero pressure, though a cube keeps a shear stress of about 1 GPa, and aged them: it put a vacancy (neutral, and +2) or a proton at each O, or a hydride beside each metal atom, relaxed, undid that and relaxed again, and kept any form that was over 0.04 eV lower with no O–O or metal–metal bond. A wider search can still find lower ones. A sputtered or ALD film isn't made so, and its structure may differ.", "known_errors": "Against PySCF's r²SCAN with all electrons in 11 small molecules, the gradients at In, Ga and Zn were on average 10 to 12% too small with the usual potentials, and 2 to 4% with semicore ones, which free the next s and p shells. With either they were about 4% too small at O, and 3% too large at H. In four cells of amorphous InGaZnO₄, semicore potentials raised In's by 10%, Ga's by 9% and Zn's by 4%. No value here is corrected for that. In five defects' cells with the usual potentials, a cutoff of 600 eV or four k-points moved an element's in r²SCAN by under 1% on average. No larger cell was tried, and no second code has repeated a film.", "lab_check": "Against seven measured couplings of Zn, Ga and O in crystalline oxides and hydroxides, r²SCAN's median miss was 20%, which misses our bar of 15%, LAK's 20% and HSE06's 18%. r²SCAN's were 20 to 26% too small at three Ga, 43% at the one Zn, and up to 17% too large at three O. With semicore potentials, which we tried afterwards, its median miss was 18%. We found none at In or H, or in a film.", "series": "Quadrupole couplings: added H atoms in amorphous In–Ga–Zn oxide (In:Ga:Zn = 2:1:1)", "cell": {"name": "cell 4, site 132", "atoms_with_no_defect": "In36 Ga18 Zn18 O99", "side_Å": 13.0, "film's_density_g/cm³": 6.1}, "charge": "−1", "hydrogen_is": "a hydroxyl", "atoms_within_4_Å_of_the_defect_or_described_below,_by_their_numbers_in_this_cell,_xyz_in_Å": "H 171: 0.00 0.00 0.00; O 120: 0.39 0.89 -0.11; O 136: 0.45 -1.90 0.27; O 107: -1.15 -0.25 2.10; Zn 67: 1.41 0.64 -1.93; Zn 57: 2.21 0.99 0.83; Ga 43: 0.54 -1.58 2.09; O 132: 2.73 -0.22 -0.68; In 21: -0.71 2.69 0.61; O 93: 0.81 -1.17 -2.58; Ga 38: 2.09 -2.00 -0.58; O 144: 1.64 -0.03 2.52; O 87: -1.72 2.26 -1.19; O 148: -2.42 -0.78 -2.23; In 30: -3.11 0.08 1.34; O 125: 1.32 3.13 0.78; In 17: -0.88 -0.38 -3.50; O 138: 0.40 1.41 -3.36; O 117: -2.58 -2.69 0.21; In 15: 0.11 1.05 3.58; O 127: -0.83 2.63 2.69; In 0: -0.86 -3.73 0.61; O 118: -0.72 -2.89 2.66; In 33: -5.36 0.31 -0.18", "about_this_form": ["This form is a minimum in r²SCAN, but not in HSE06. Relaxing it in HSE06 in our DFT code led to another structure, with a move of 0.5 Å. All values here, HSE06's included, are at r²SCAN's structure.", "Its H is bonded as at charge +1, and metals nearby trap the two further electrons. Except in Ga-rich films with no In, such forms nearly always lie over their site's form at +1 in HSE06, even with the Fermi level at the conduction edge.", "The film doesn't go back once this defect is undone, so its changes include a lasting rearrangement."], "nuclei": [{"nucleus": "²H of atom 171", "is": "a hydroxyl's H", "neighbours_(and_how_many_O_each_metal_has)": "nearest O at 0.976 and 1.97 Å; its O has Zn at 2.05 Å (5 O), Zn at 2.11 Å (5 O), In at 2.23 Å (5 O)", "C_Q_MHz": {"r²SCAN": 0.261, "LAK": 0.26, "HSE06": 0.263}, "η": {"r²SCAN": 0.01, "LAK": 0.01, "HSE06": 0.01}}, {"nucleus": "¹⁷O of atom 120", "is": "a hydroxyl's O", "neighbours_(and_how_many_O_each_metal_has)": "Zn at 2.05 Å (5 O), Zn at 2.11 Å (5 O), In at 2.23 Å (5 O); H at 0.976 Å", "from_the_defect_Å": 0.98, "in_the_perfect_film": "Zn at 2.00 Å (5 O), Zn at 2.03 Å (4 O), In at 2.11 Å (5 O), In at 2.19 Å (5 O)", "moved_from_there_Å": 0.15, "in_the_perfect_film_in_r²SCAN": {"C_Q_MHz": 3.03, "η": 0.56}, "C_Q_MHz": {"r²SCAN": -5.47, "LAK": -5.75, "HSE06": -5.52}, "η": {"r²SCAN": 0.49, "LAK": 0.43, "HSE06": 0.51}}, {"nucleus": "¹¹⁵In of atom 30", "is": "a metal with a share of the trapped electrons", "neighbours": "O at 2.14, 2.16 and 2.22 Å; nearest metal In at 2.72 Å", "from_the_defect_Å": 3.39, "in_the_perfect_film": "O at 2.11, 2.12, 2.18, 2.18 and 2.18 Å; nearest metal Ga at 3.04 Å", "moved_from_there_Å": 2.78, "s_electrons_gained_in_r²SCAN": 0.19, "in_the_perfect_film_in_r²SCAN": {"C_Q_MHz": 270, "η": 0.61}, "C_Q_MHz": {"r²SCAN": -314, "LAK": -325, "HSE06": -338}, "η": {"r²SCAN": 0.57, "LAK": 0.53, "HSE06": 0.54}}, {"nucleus": "¹¹⁵In of atom 33", "is": "a metal with a share of the trapped electrons", "neighbours": "O at 2.05, 2.13, 2.23 and 2.33 Å; nearest metal In at 2.72 Å", "from_the_defect_Å": 5.37, "in_the_perfect_film": "O at 2.07, 2.11, 2.13, 2.16 and 2.40 Å; nearest metal Ga at 3.11 Å", "moved_from_there_Å": 0.3, "s_electrons_gained_in_r²SCAN": 0.08, "in_the_perfect_film_in_r²SCAN": {"C_Q_MHz": 345, "η": 0.91}, "C_Q_MHz": {"r²SCAN": -209, "LAK": -215, "HSE06": -222}, "η": {"r²SCAN": 0.67, "LAK": 0.7, "HSE06": 0.67}}], "other_atoms_within_4_Å": {"columns": "the atom (and its neighbours), its distance from the defect in Å, C_Q in MHz in the perfect film in r²SCAN, the same here in r²SCAN, LAK and HSE06, and η here in r²SCAN", "rows": ["O 136 (InGa2) 1.97 3.95 4.44 4.28 4.53 0.67", "O 107 (In3Ga) 2.41 -1.96 -4.50 -4.30 -4.64 0.55", "Zn 67 (5 O) 2.48 21.5 -25.1 -25.4 -26.0 0.67", "Zn 57 (5 O, was 4 O) 2.56 -19.2 -21.3 -21.7 -22.0 0.55", "Ga 43 (5 O) 2.68 15.0 17.4 17.5 17.9 0.17", "O 132 (InGaZn2) 2.82 3.69 3.09 2.96 3.22 0.52", "In 21 (5 O) 2.84 243 -250 -247 -265 0.93", "O 93 (InGaZn) 2.95 3.64 3.99 3.68 4.18 0.44", "Ga 38 (4 O) 2.96 9.6 11.8 12.0 12.1 0.34", "O 144 (In2GaZn) 3.00 -1.19 1.57 1.45 1.68 0.83", "O 87 (In3) 3.08 -3.71 -4.01 -3.79 4.20 0.99", "O 148 (In2Ga, was In3Ga) 3.38 3.10 4.08 3.75 4.32 0.68", "O 125 (In3Zn, was In3) 3.48 4.25 3.29 -3.17 3.51 1.00", "In 17 (5 O) 3.63 -195 170 167 179 0.96", "O 138 (In2Zn, was In3Zn) 3.67 -2.61 -2.45 -2.25 -2.63 0.79", "O 117 (In2Ga) 3.73 3.94 -4.21 -3.95 -4.40 0.87", "In 15 (5 O) 3.73 -198 -247 -244 -260 0.57", "O 127 (In3) 3.85 5.48 5.72 5.29 5.99 0.38", "In 0 (6 O) 3.88 -178 -318 -317 -336 0.44", "O 118 (In3Ga) 3.99 3.66 4.49 4.28 4.66 0.16"]}, "run_times": ["r²SCAN ground state, with core levels and field gradients, in VASP, 2 runs (171 to 172 atoms): 554 to 772 s each on 16 vCPUs (AMD EPYC, Intel Xeon).", "LAK ground state, with core levels and field gradients, in VASP (172 atoms): 648 s on 16 vCPUs (Intel Xeon).", "HSE06 ground state, with core levels and field gradients, in VASP (172 atoms): 2,750 s on 16 vCPUs (Intel Xeon)."]}